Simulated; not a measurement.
{"property": "core-level binding energies and their shifts (XPS)", "surface": "bare bixbyite In₂O₃(111)", "species": "EtOH (ethanol), adsorbed whole. Its O is bonded to 1 In of the surface. It donates 1 hydrogen bond.", "structure_from": "r²SCAN+rVV10 in our DFT code relaxed it, after a search with a learned potential. It's the lowest structure found in which the adsorbate stays whole, and its reactions, which may lead lower, weren't searched for. In that functional it lies at -1.24 eV from the clean slab and the free adsorbate.", "series": ["Core levels after adsorption of water and the alcohols, ROH, on bare bixbyite In₂O₃(111), changing the group R", "Core levels after adsorption of ethyl compounds, EtX, on bare bixbyite In₂O₃(111), changing the head group X", "Core levels after adsorption of EtOH on bare oxides, changing the oxide", "Core levels after adsorption of EtOH on bixbyite In₂O₃(111), changing how the surface is ended"], "slab": "The slab was cut from the bulk crystal, with 3 trilayers, of which the lowest is held. Its back is bare and relaxed. Here its cell has 73 O, 48 In, 2 C and 6 H in all, on 1.78 nm², which makes 0.56 of the added species per nm².", "definition": "A binding energy is the energy that takes one electron out of that atom's core shell, with the other electrons relaxed and the nuclei held, as in the main line of an X-ray photoelectron spectrum (XPS). It counts from the clean face's vacuum level, with the substrate's own lines held where they are on the clean face, as spectra are aligned in practice. A measured spectrum counts from the sample's Fermi level, and so lies several eV lower, so it's the distances between the lines here, the substrate's included, that compare with one. A shift is this line less the other, so that a positive one is a higher binding energy. Its initial-state part is the change in the depth of the shell's Kohn–Sham level without a hole, and its final-state part is the rest, which is negative where the hole is better screened. Satellites, multiplets and vibrations are left out.", "method": "Plane-wave PAW DFT in VASP 6.6.1, in r²SCAN, HSE06 and PBEsol, all on that one structure, with a cutoff of 450 eV, real-space projectors, Gaussian smearing of 0.05 eV, the Γ point, and the Coulomb kernel cut off across the vacuum. The PAW files are O, In_d, C and H. Each energy is the difference of two self-consistent total energies, with and without the hole (ΔSCF). The hole is spherical and has no spin, and the rest of the core is frozen. The runs have no spin. The electron leaves the slab. Our own classical correction turns the thin slab, with a hole in every cell, into a thick solid with one hole. It treats the hole as a charge in a layered dielectric (after Komsa and Pasquarello, Phys. Rev. Lett. 110, 095505, 2013), whose permittivity is the slab's own answer to a field in r²SCAN. With a hole the bands' fillings are held, with few or no empty bands, so VASP's warnings of too few bands and of their order are expected. The energy is minimised until a step gains under 3 meV, or for at most 16 steps (twice, if those still gain over 30), in PBEsol from the ground state's orbitals, and then in each other functional from the last one's. That aims at the state which grows out of the ground state, though where the hole pulls an empty level down, electrons can drift into it. Charges are Bader's, from critic2, and count the hole's own. They're only a rough guide to a shift, since a hole makes its atom's basin swell, and the border between two atoms of one element moves easily. So a species' gain of Bader electrons overstates what the hole draws from the slab, most of all where its atom is bonded to the surface. A bond here is a distance within about 0.4 Å of the sum of two covalent radii.", "scale": "The calculation gives only differences, so each functional is made to match one measured line of each element, which no shift depends on: O 1s at 539.9 eV in H2O gas (as given by Ozaki et al., 2016); C 1s at 290.84 eV in CH4 gas (as given by Wang and Chong, 2025); In 3d5/2 at 443.9 eV from the Fermi level in indium (as given by the X-Ray Data Booklet), with HSE06 made to match r²SCAN on InMe3 gas instead. ", "known_errors": "Our lab check was on OH, water and small molecules on oxides, half of them on TiO₂. r²SCAN missed 14 measured shifts between two lines of one element in one sample by 0.30 eV on average, or 11% of their mean size (HSE06 by 0.31 eV and PBEsol by 0.29 eV), and by 1.1 at most, and had the right sign in 14 of the 14 of 0.2 eV or more. It missed 4 distances between lines of unlike elements by 0.34 eV on average, or 0.16% (HSE06 by 0.26 eV and PBEsol by 0.53 eV), and by 0.5 at most. That met our own marks. The scale of In is set in a metallic crystal, and carries over to other materials less well. On such scales r²SCAN's binding energies of gases were off from measurements by -0.1 to +0.1 eV for Sn, -1.2 to -0.3 eV for Ti, -1.1 to -0.3 eV for Cr, +0.3 to +0.4 eV for Fe and +0.2 to +0.9 eV for Co (at most 0.3%), and no other element was tested. A distance between such a line and another element's has that error too, and shifts between like compounds should be surer. On the molecules by which we chose the PAW files, r²SCAN's shifts differed on average from those of all-electron PySCF, whose whole core relaxes, by 0.03 eV for O (2%; 8 molecules; 0.05 eV in the final-state part alone), 0.05 eV for C (1%; 10 molecules; 0.03 eV in the final-state part alone) and 0.04 eV for In (2%; 3 molecules; 0.08 eV in the final-state part alone). In tests on a few insulators and semiconductors, a line moved by 0.03 eV on average and 0.16 at most with the holes twice as far apart, at the same coverage (21 holes, in PBEsol); by 0.03 eV on average and 0.10 at most with a thicker slab (9 holes, in PBEsol); by 0.01 eV on average and 0.08 at most with a finer k-mesh (15 holes, in PBEsol); by 0.03 eV on average and 0.13 at most with a cutoff of 600 eV and exact projectors (9 holes, in r²SCAN). Between our thin slabs of one compound, the distance of the substrate's own lines from each other varies by up to about 0.4 eV (0.7 in SrTiO₃). No shift of a surface species from a free molecule was checked against measurements, and such a one also has the error of the face's vacuum level. The lines are for this coverage, and include the field of the species in the other cells. In three PBEsol tests outside metals, a quarter of the coverage moved a line by 0.14 to 0.37 eV, or 14 to 27% of the species' change to the vacuum level. A line also depends on its structure: bonds 0.02 Å shorter moved one molecule's Hf 4f by 0.22 eV.", "substrate": {"about": "Its own lines are of a hole on one atom near the clean slab's middle, which is only 4 Å under its outermost atoms, moved by their initial-state shifts to the mean of that element's atoms there.", "binding_energy_eV": {"In 3d5/2": {"r²SCAN": 449.37, "HSE06": 449.38, "PBEsol": 449.3}, "O 1s": {"r²SCAN": 534.94, "HSE06": 534.9, "PBEsol": 535.11}}, "standard_deviation_of_those_atoms'_levels_in_r²SCAN_eV": {"In": 0.1, "O": 0.14}, "electronic_permittivity_in_the_slab's_middle_in_r²SCAN": 4.5, "change_of_the_vacuum_level_from_the_clean_face's_in_r²SCAN_eV": -0.41}, "lines": [{"line": "O 1s", "atom": "O1", "which_is": "O in EtOH, bonded to H and C, and to In of the surface", "atoms_like_it_with_itself": 1, "bond_lengths_ang": {"H": [1.0], "C": [1.44], "surface In": [2.36]}, "hydrogen_bonds": ["donated to O, 1.73 Å from the H"], "height_over_the_clean_face's_outermost_heavy_atom_ang": 1.0, "binding_energy_eV": {"r²SCAN": 538.06, "HSE06": 538.04, "PBEsol": 538.05}, "shifts": [{"from": "the substrate's own line", "eV": {"r²SCAN": 3.12, "HSE06": 3.14, "PBEsol": 2.94}, "initial-state_part_in_r²SCAN_eV": 1.43, "final-state_part_in_r²SCAN_eV": 1.69}, {"from": "free EtOH's O bonded to H and C", "eV": {"r²SCAN": -0.71, "HSE06": -0.72, "PBEsol": -0.78}, "initial-state_part_in_r²SCAN_eV": 1.41, "final-state_part_in_r²SCAN_eV": -2.12}], "in_r²SCAN": {"bader_charge_without_and_with_the_hole_e": [-1.25, -0.79], "species'_gain_of_bader_electrons_with_the_hole": 0.21, "correction_for_the_hole's_images_already_included_eV": 1.92}}, {"line": "C 1s", "atom": "C2", "which_is": "C in EtOH, bonded to 2 H, O and C", "atoms_like_it_with_itself": 1, "bond_lengths_ang": {"H": [1.09, 1.09], "O": [1.44], "C": [1.51]}, "height_over_the_clean_face's_outermost_heavy_atom_ang": 2.2, "binding_energy_eV": {"r²SCAN": 292.1, "HSE06": 292.15, "PBEsol": 292.02}, "shifts": [{"from": "free EtOH's C bonded to 2 H, O and C", "eV": {"r²SCAN": -0.24, "HSE06": -0.23, "PBEsol": -0.34}, "initial-state_part_in_r²SCAN_eV": 1.05, "final-state_part_in_r²SCAN_eV": -1.29}], "in_r²SCAN": {"bader_charge_without_and_with_the_hole_e": [0.5, -0.58], "species'_gain_of_bader_electrons_with_the_hole": 0.15, "correction_for_the_hole's_images_already_included_eV": 2.06}}, {"line": "C 1s", "atom": "C3", "which_is": "C in EtOH, bonded to 3 H and C", "atoms_like_it_with_itself": 1, "bond_lengths_ang": {"H": [1.09, 1.09, 1.09], "C": [1.51]}, "height_over_the_clean_face's_outermost_heavy_atom_ang": 2.1, "binding_energy_eV": {"r²SCAN": 290.55, "HSE06": 290.58, "PBEsol": 290.47}, "shifts": [{"from": "free EtOH's C bonded to 3 H and C", "eV": {"r²SCAN": -0.19, "HSE06": -0.17, "PBEsol": -0.3}, "initial-state_part_in_r²SCAN_eV": 1.15, "final-state_part_in_r²SCAN_eV": -1.34}], "in_r²SCAN": {"bader_charge_without_and_with_the_hole_e": [0.03, -1.11], "species'_gain_of_bader_electrons_with_the_hole": 0.12, "correction_for_the_hole's_images_already_included_eV": 2.05}}, {"line": "In 3d5/2", "atom": "In4", "which_is": "surface In bonded to 5 O, and to O of the species", "atoms_like_it_with_itself": 1, "bond_lengths_ang": {"O": [2.15, 2.16, 2.16, 2.16, 2.19], "species O": [2.36]}, "height_over_the_clean_face's_outermost_heavy_atom_ang": -0.9, "binding_energy_eV": {"r²SCAN": 449.29, "HSE06": 449.3, "PBEsol": 449.24}, "shifts": [{"from": "the substrate's own line", "eV": {"r²SCAN": -0.08, "HSE06": -0.08, "PBEsol": -0.05}, "initial-state_part_in_r²SCAN_eV": -0.21, "final-state_part_in_r²SCAN_eV": 0.13}], "in_r²SCAN": {"bader_charge_without_and_with_the_hole_e": [1.92, 2.35], "correction_for_the_hole's_images_already_included_eV": 1.68}}], "agreement_of_the_functionals": {"shifts_whose_sign_they_agree_on": 4, "shifts_whose_sign_they_disagree_on": 0, "other_shifts_within_0.1_eV_of_zero_in_one_or_more": 1, "their_mean_span": "0.11 eV, or 12% of the shifts' mean size"}, "clean_face's_top_atoms'_binding_energies_in_r²SCAN_eV": ["O bonded to 3 In, 0.0 Å deep: 534.11", "In bonded to 6 O, 0.8 Å deep: 448.85", "In bonded to 6 O, 1.1 Å deep: 449.18", "In bonded to 5 O, 0.9 Å deep: 449.55", "O bonded to 4 In, 1.8 Å deep: 534.76", "O bonded to 3 In, 0.4 Å deep: 534.51", "O bonded to 3 In, 0.5 Å deep: 534.94"], "structure": {"about": "In Å, with z along the outward normal. The atoms with lines are numbered, and the rest of the species and the slab's nearest atoms follow.", "cell_ang": [[14.324, 0.0, 0.0], [-7.162, 12.405, 0.0], [0.0, 0.0, 21.0]], "atoms": ["O1 0.00 0.00 0.00", "C2 -0.47 0.58 1.23", "C3 -1.92 0.95 1.06", "In4 0.78 1.12 -1.92", "H -2.51 0.09 0.73", "H -2.04 1.77 0.34", "H -2.35 1.30 2.00", "H 0.13 1.46 1.48", "H -0.35 -0.16 2.03", "H 0.98 -0.20 0.05", "O 2.37 -0.05 -0.97", "O 0.47 -0.77 -2.87", "O 2.48 1.88 -3.03", "O -1.19 1.66 -2.63", "O 0.67 3.20 -1.33", "O -3.24 3.10 -1.46", "In -3.15 1.03 -2.10", "In 2.32 -1.87 -2.12", "In -1.26 3.82 -1.87", "O -4.93 0.13 -1.50", "In 2.57 3.89 -2.08", "In 4.10 0.94 -1.78", "O -2.69 -1.19 -2.37", "O 0.77 -3.22 -1.50", "In -0.95 -2.33 -2.30"]}, "run_times": ["the ground state of a slab in VASP, in PBEsol and then r²SCAN and then HSE06, with its answer to a field (129 atoms): 3,787 s on 16 vCPUs (AMD EPYC).", "a core hole of a slab in VASP, in PBEsol and then r²SCAN and then HSE06, 4 runs (129 atoms): 1,884 to 3,674 s each on 16 vCPUs (AMD EPYC, Intel Xeon)."]}